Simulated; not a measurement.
{"formula": "Cs2Eu(CO3)2", "space_group": "R-3m", "property": "relaxed structure and formation energy", "method": {"name": "r²SCAN", "program": "dft", "known_error": "On oxides and halides in our tests, it missed measured formation enthalpies by 0.07 eV per atom and volumes by 1% on average. Its competing phases and elements may have used any of our builds. Put on one zero, their energies agreed within 0.13 meV per atom in nine of ten, but about one magnetic run in fifty ended in another state."}, "notes": ["The hull is built from a list of measured and predicted phases of these elements, in the same method. Most of those were relaxed by a learned potential and then loosely by DFT, which in a few left the potential's cell as it was.", "Our list of phases has no other structure of this formula, so none was compared.", "r²SCAN can make the volume of a compound of divalent Eu 5% too small.", "r²SCAN can choose the wrong magnetic order, or give one to a crystal that really has none."], "caution": "Some of these results are doubtful; see the notes after them.", "values": {"formation_energy_eV_per_atom": -2.101, "energy_above_hull_meV_per_atom": 12, "cohesive_energy_eV_per_atom": 5.36, "band_gap_eV": 0.8, "gap_is_direct": false, "least_direct_gap_eV": 0.85, "density_g_per_cm3": 4.68, "volume_Å3_per_atom": 17.33, "magnetic_order": "ferromagnetic", "kind_of_order_is_decided_in_this_method": false, "net_moment_μB_per_formula_unit": 7.0, "dimensions_of_bonding": 3, "is_polar": false, "nearest_neighbours_Å": {"C–O": 1.29, "Eu–O": 2.48, "Cs–O": 3.07}, "neighbours": {"Cs": "9 O (6 at 3.07 and 3 at 3.48 Å) and 4 C (3 at 3.47 and 1 at 3.78 Å) [3 more O at 4.00 Å]", "Eu": "6 O at 2.48 Å [EuO₆ octahedron]", "C": "3 O at 1.29 Å and 4 Cs (3 at 3.47 and 1 at 3.78 Å)", "O": "1 C at 1.29 Å, 1 Eu at 2.48 Å and 3 Cs (2 at 3.07 and 1 at 3.48 Å)"}, "shortest_distances_of_other_pairs_Å": {"Cs–Cs": 3.81}, "lowest_mixture_of_other_formulas": [{"formula": "Cs2CO3", "space_group": "P2_1/c", "share_of_atoms": 0.545, "formation_energy_eV_per_atom": -1.882, "structure_is_from": "the Materials Project"}, {"formula": "EuCO3", "space_group": "Pnma", "share_of_atoms": 0.455, "formation_energy_eV_per_atom": -2.392, "structure_is_from": "the Materials Project"}], "energy_above_that_mixture_meV_per_atom": 12}, "structure": {"cell": {"a": 5.777, "c": 19.791}, "sites": [["Cs", "6c", 0, 0, 0.2134], ["Eu", "3a", 0, 0, 0], ["C", "6c", 0, 0, 0.4044], ["O", "18h", 0.1291, 0.8709, 0.5954]], "relaxed_in": "r²SCAN", "before_relaxation": {"source": "a calculated one from the Open Quantum Materials Database", "space_group": "R-3m", "cell": {"a": 5.7, "c": 19.288}, "sites": [["Cs", "6c", 0, 0, 0.2134], ["Eu", "3a", 0, 0, 0], ["C", "6c", 0, 0, 0.4026], ["O", "18h", 0.1318, 0.8682, 0.5972]]}}, "notes_on_the_results": {"notes": ["DFT reaches this structure both by itself and after a learned potential has taken the relaxation's first steps. No distortion of lower symmetry was looked for, except any that an order of spins or orbitals brings, so the crystal may be unstable against one.", "The lowest orders that were compared lie within 1 meV per magnetic atom of each other, so in this method the crystal would order only below about 10 K, if at all, unless other pairs of spins couple more strongly.", "Through its 6 O, Eu shares corners with 6 C. Through its 3 O, C shares corners with 3 Eu. That count leaves out Cs.", "The formation energy is relative to bcc Cs, distorted bcc Eu (antiferromagnetic in r²SCAN), graphite and O₂ molecules.", "The magnetic order is undecided, since the lowest states are too close to rank with confidence.", "The gap depends on the order: in r²SCAN and on the same k-points, another state, with opposed spins and no net moment, has a gap that is 0.11 eV wider.", "The band gap is indirect, from a point near k = (0.36, 0.29, 0.39) to the zone-boundary point k = (0, 0, 1.5). Both edges of the gap belong to the majority spin. The least direct gap within one spin lies at the zone-boundary point k = (0, 0, 1.5). r²SCAN puts europium's filled 4f states too high, so the real gap may be much wider than r²SCAN's. Here k is in the reciprocal axes of the conventional cell."]}, "run_times": {"relaxation_and_ground_state": ["The learned potential PET-OMat, first guess at the structure, which DFT may not use (11 atoms): 13 s on 4 vCPUs (AMD EPYC).", "r²SCAN single point, 10 runs (spin-polarised): from 12 s (11 atoms, 108 k-points, light settings) to 24 s (11 atoms, 256 k-points) on 4 vCPUs (Intel Xeon), summing to 2.9 min.", "r²SCAN single point, 3 runs (22 atoms, spin-polarised): from 9 s (64 k-points, light settings) to 13 s (54 k-points, light settings) on 16 vCPUs (Intel Xeon), summing to 32 s.", "r²SCAN relaxation, 2 runs (11 atoms, 108 k-points, spin-polarised): 11 s (2 steps) and 14 s (8 steps) on 16 vCPUs (Intel Xeon).", "r²SCAN relaxation (11 atoms, 4×4×4 k-mesh, spin-polarised, 7 steps): 18 s on 4 vCPUs (AMD EPYC).", "r²SCAN single point with band energies, 2 runs (11 atoms, 242 k-points, spin-polarised): 10 s (bands at 25 k-points) and 26 s (bands at 91 k-points) on 16 vCPUs (Intel Xeon).", "Together these used 39 vCPU-minutes."]}}